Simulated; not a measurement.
{"formula": "Zn4Se3S", "space_group": "R3m", "property": "point defect", "of": {"defect": "S on Zn's site", "site": ["Zn", "3a", 0, 0, 0]}, "method": {"name": "DD-RSH-CAM supercell at one k-point, with the atoms held where r²SCAN left them after a search in PBEsol, and corrected for its size", "program": "VASP 6.6.1, with our DFT code for the band gap and the permittivities, and pydefect 0.10.1 for the correction", "known_error": "This sort of defect wasn't checked systematically, but donors' levels deeper than 0.1 eV were 0.4 eV from measured ones on average, and anion vacancies' 0.2 eV."}, "notes": ["The remaining notes are on the crystal's structure and ground state.", "The gap in r²SCAN is typically 20 to 30% too narrow, by our tests."], "caution": "Some of these results are doubtful; see the notes after them.", "structure": {"cell": {"a": 3.957, "c": 38.791}, "sites": [["Zn", "3a", 0, 0, 0], ["Zn", "3a", 0, 0, 0.2482], ["Zn", "3a", 0, 0, 0.4966], ["Zn", "3a", 0, 0, 0.7448], ["Se", "3a", 0, 0, 0.3114], ["Se", "3a", 0, 0, 0.5598], ["Se", "3a", 0, 0, 0.8081], ["S", "3a", 0, 0, 0.0602]], "relaxed_in": "r²SCAN", "starting_structure": "a calculated one from the Alexandria database"}, "values": {"host_band_gap_eV": 3.1, "stable_charges": [2, 1, 0, -2], "transition_levels": [{"charges": "+2/+1", "above_valence_band_eV": 0.23, "below_conduction_band_eV": 2.86}, {"charges": "+1/0", "above_valence_band_eV": 0.68, "below_conduction_band_eV": 2.42}, {"charges": "0/-2", "above_valence_band_eV": 1.83, "below_conduction_band_eV": 1.26}]}, "ground_state": {"method": "r²SCAN", "program": "our DFT code", "energy_above_hull_meV_per_atom": 9, "magnetic_order": "none"}, "notes_on_the_results": {"notes": ["Charges from +4 to −2 were calculated, in a supercell of 56 atoms whose images lie 10.5 Å apart. There, at one mean-value k-point, away from Γ, VASP relaxed 25 defect structures with PBEsol, and then, with r²SCAN, the best at each charge that the defect held. A relaxation stops, often at its first step in the second functional, once it is predicted to gain under 4 meV more in the first or 8 meV in the second, and that gain is counted. One that runs out of steps may have up to 50 meV left. The size correction (after Kumagai and Oba) uses a static permittivity of 9.2 to 9.3 by axis. Of three sites it is on the one that is lowest at a charge of +4, by 0.36 and 0.44 eV in PBEsol. Its other charges were started only there, and on another site its levels may differ. Of the four sites that Zn has, only three were calculated.", "VASP then ran DD-RSH-CAM on five of the defect's structures and on the perfect cell, with the atoms held. Those are the states that were stable in r²SCAN or might become so, and the hybrid hasn't tested any other charge. The valence-band top is the perfect cell's highest level, moved by r²SCAN's step from its k-point to the true top, and the gap of 3.1 eV is DD-RSH-CAM's by our DFT code. DD-RSH-CAM's share of exact exchange falls from 100% at short range to 16% at long range, which is the inverse of the crystal's electronic permittivity, and is half way between at 0.4 Å.", "As the Fermi level rises through the gap, the defect's charge goes from +2 to +1, then 0, then −2. (+2/+1) lies 0.23 eV above the valence-band top and 2.86 eV below the conduction-band bottom. (+1/0) lies 0.68 eV above the valence-band top and 2.42 eV below the conduction-band bottom. (0/−2) lies 1.83 eV above the valence-band top and 1.26 eV below the conduction-band bottom. It takes more than one electron at once (negative U), and there the charge −1 lies 0.18 eV higher.", "Counting from the valence-band top, the study from r²SCAN's energies, in HSE06's gap of 2.5 eV, has (+1/0) at 0.38 eV; (0/−2) at 1.43 eV. That puts (+1/0) 2.09 eV and (0/−2) 1.04 eV below HSE06's conduction-band bottom.", "At a charge of +2, it has 1 S at 2.27 Å and 3 Se at 2.41 to 2.63 Å, where Zn had 1 S at 2.33 Å and 3 Se at 2.44 Å. At a charge of +1, with one unpaired electron and 77% of the atoms' spin on one Se and one S, it has 1 S at 2.25 Å and 2 Se at 2.44 to 2.57 Å, where Zn had 1 S at 2.33 Å and 3 Se at 2.44 Å (of which 1 Se is now 2.98 Å away), and lies 0.5 Å off the site. At a charge of 0, it has 3 Se at 2.43 to 2.49 Å, where Zn had 1 S at 2.33 Å and 3 Se at 2.44 Å (of which 1 S is now 3.25 Å away), and lies 0.9 Å off the site. At a charge of −2, it has 1 S at 2.10 Å and 2 Zn at 2.35 Å, where Zn had 1 S at 2.33 Å and 3 Se at 2.44 Å (of which 3 Se are now 3.14 to 3.68 Å away), and lies 2.0 Å off the site, and one S atom has moved 1.3 Å away from the defect's site.", "At a charge of +2, DD-RSH-CAM leaves a force of 0.8 eV/Å, net of any in the perfect cell, on an atom, so that state might gain up to some tenths of an eV by relaxing.", "That near the valence-band top, and at so high a charge, (+2/+1) may not lie in the gap at all, given the error of the correction for the cell's size.", "At a charge of −2 it has moved so far that it is really an interstitial beside a vacancy. Only the nearest neighbours are listed, so longer bonds may be left out."]}, "run_times": {"this_property": ["Our DFT code, r²SCAN DFPT permittivity and Born charges with their ground state (8 atoms, 100 k-points, further k-points of its own for the field's response): 20 s on 16 vCPUs (AMD EPYC).", "Our DFT code, RPA@r²SCAN dielectric matrix at one q-point with its ground state (8 atoms, 4 k-points, 732 empty bands, 150 eV screening cutoff): 11 s on 16 vCPUs (AMD EPYC).", "Our DFT code, DD-RSH-CAM single point (8 atoms, 64 k-points): 44 s on 16 vCPUs (AMD EPYC).", "Our DFT code, r²SCAN single point (8 atoms, 64 k-points): 6 s on 4 vCPUs (Intel Xeon Platinum 8488C).", "Our DFT code, HSE06 single point (8 atoms, 64 k-points): 29 s on 16 vCPUs (AMD EPYC).", "Our DFT code, r²SCAN single point with band energies (8 atoms, 121 k-points, bands at 4 k-points): 11 s on 4 vCPUs (Intel Xeon Platinum 8488C).", "Our DFT code, r²SCAN DFPT Γ-point phonons, permittivity and Born charges with their ground state (8 atoms, 100 k-points, further k-points of its own for the field's response): 3.2 min on 4 vCPUs (AMD EPYC 7R32).", "pydefect, finite-size charge corrections, 28 runs: 2 to 3 s each on 4 vCPUs (AMD EPYC), summing to 76 s.", "Its runs, timed or not, include those on the perfect crystal, and the semilocal search for the defect's structures."]}}